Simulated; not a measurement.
{"formula": "BaSr2As2", "space_group": "P-3m1", "property": "point defect", "of": {"defect": "interstitial Sr"}, "method": {"name": "r²SCAN+rVV10 supercell at one k-point, searched from several starting structures in PBEsol, corrected for its size, and set against HSE06's band edges", "program": "VASP 6.6.1, with our DFT code for the band edges and the permittivity, and pydefect 0.10.1 for the correction"}, "notes": ["Charges from +2 to 0 were calculated, in a supercell of 50 atoms whose images lie 11.9 Å apart. There, at one mean-value k-point, away from Γ, VASP relaxed six defect structures with PBEsol, and then, with r²SCAN+rVV10, the best at each charge that the defect held. A relaxation stops, often at its first step in the second functional, once it is predicted to gain under 4 meV more in the first or 8 meV in the second, and that gain is counted. One that runs out of steps may have up to 50 meV left. The size correction (after Kumagai and Oba) uses a static permittivity of 13.6 to 15.8 by axis.", "Only its likeliest places were calculated, so a lower one may have been missed. Only the nearest neighbours are listed, so longer bonds may be left out.", "The remaining notes are on the crystal's structure and ground state.", "The gap in r²SCAN+rVV10 is typically 20 to 30% too narrow, by our tests."], "caution": "Some of these results are doubtful; see the notes after them.", "values": {"host_band_gap_eV": 2.02, "stable_charges": [2, 1, 0], "further_charges_may_be_stable": true, "transition_levels": [{"charges": "+2/+1", "above_valence_band_eV": 1.84, "below_conduction_band_eV": 0.18, "kind": "shallow donor"}, {"charges": "+1/0", "above_valence_band_eV": 1.98, "below_conduction_band_eV": 0.04, "kind": "shallow donor"}], "formation_energy_with_fermi_level_at_valence_band_top_eV": {"+2": -1.53, "+1": 0.32, "0": 2.3}, "formation_energy_with_fermi_level_in_mid_gap_eV": 0.5, "growth_for_these_energies": {"favours_the_defect": "most", "chemical_potentials_from_elements_at_0_K_eV": {"Sr": -0.81}, "in_equilibrium_with": ["solid Ba₃As₂ (structure by analogy)", "solid Sr₃As₂ (structure by analogy)", "solid Ba₂₀As₁₃ from the Materials Project"]}, "opposite_growth": {"chemical_potentials_from_elements_at_0_K_eV": {"Sr": -1.17}, "in_equilibrium_with": ["solid Ba₃As₂ (structure by analogy)", "solid Sr₃As₂ (structure by analogy)", "solid Ba₅As₄ (structure by analogy)"], "adds_to_formation_energy_eV": 0.36}}, "structure": {"cell": {"a": 5.116, "c": 7.905}, "sites": [["Ba", "1a", 0, 0, 0], ["Sr", "2d", "1/3", "2/3", 0.3496], ["As", "2d", "1/3", "2/3", 0.7591]], "relaxed_in": "r²SCAN+rVV10", "starting_structure": "a calculated one from the Alexandria database"}, "ground_state": {"method": "r²SCAN+rVV10", "program": "our DFT code", "energy_above_hull_meV_per_atom": 2, "magnetic_order": "none"}, "notes_on_the_results": {"notes": ["Aligned by the mean electrostatic potential, HSE06's valence-band top lies 0.21 eV below r²SCAN+rVV10's, and its conduction-band bottom 0.15 eV above r²SCAN+rVV10's, whose gap is 1.67 eV with the supercell's settings. Unless it is said below, a deep level stays put while those edges move, so its depth changes by that edge's shift.", "The level (+2/+1) is shallow: no deeper state of its electron was found by a search that began in PBEsol, and a hydrogen-like model with a calculated band mass of 0.67 free-electron masses binds it by roughly 0.18 eV. The level (+1/0) is shallow: no deeper state of its electron was found by a search that began in PBEsol, and a hydrogen-like model with a calculated band mass of 0.67 free-electron masses binds it by roughly 0.044 eV.", "At a charge of +2, it has 6 As at 3.33 to 3.43 Å, 6 Sr at 3.43 to 3.48 Å and 2 Ba at 3.98 to 4.02 Å.", "These energies put the crystal 2 meV per atom above its competing phases of other formulas, which is within the functional's error, so it is taken as level with them, which narrows the chemical potentials' range or fixes them. From its element at 0 K, whatever else that would form, it costs 0.81 eV less.", "No run was made at a negative charge, since the search stops where PBEsol shows no level of the defect's own for more electrons, so such a state isn't ruled out.", "With the Fermi level less than 0.76 eV above the valence-band top its energy is below zero, so it would form until it had pushed the Fermi level back."], "on_the_method": {"known_error": "This sort of defect wasn't checked systematically, but donors' levels deeper than 0.1 eV were 0.4 eV from measured ones on average, and anion vacancies' 0.6 eV; formation energies were 0.5 eV off for Schottky and Frenkel pairs, nearly all in halides, and a like calculation of neutral oxygen vacancies was 0.8 eV off."}}, "run_times": {"this_property": ["Our DFT code, r²SCAN single point, 2 runs (5 atoms): 7 s (75 k-points) and 9 s (288 k-points) on 4 vCPUs (AMD EPYC).", "Our DFT code, r²SCAN single point with band energies, 4 runs (5 atoms, 75 k-points): from 8 s (bands at 21 k-points) to 12 s (bands at 61 k-points) on 4 vCPUs (AMD EPYC), summing to 38 s.", "Our DFT code, HSE06 single point with band energies (5 atoms, 75 k-points, bands at 3 k-points): 32 s on 16 vCPUs (AMD EPYC).", "Our DFT code, r²SCAN single point with band energies (5 atoms, 144 k-points, bands at 4 k-points): 6 s on 4 vCPUs (AMD EPYC).", "Our DFT code, r²SCAN DFPT Γ-point phonons, permittivity and Born charges with their ground state (5 atoms, 108 k-points, further k-points of its own for the field's response): 24 s on 16 vCPUs (AMD EPYC).", "pydefect, finite-size charge corrections, 5 runs: 2 to 3 s each on 4 vCPUs (Intel Xeon), summing to 13 s.", "Its runs, timed or not, include those on the perfect crystal, and any on an element, but not those behind its hull of competing phases."]}}